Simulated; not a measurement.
{"formula": "GaAlSe3", "space_group": "Cc", "property": "Pockels effect", "method": {"name": "r²SCAN perturbation theory for χ⁽²⁾, the Raman tensors and the Born charges, and r²SCAN+rVV10 finite displacements for the vibrations at Γ, in a clamped cell at 0 K and at low optical frequency", "program": "The DFT code, with our own scripts for combining those by Veithen, Gonze and Ghosez's formula", "known_error": "In our tests on ten bulk crystals with gaps over 1.5 eV in r²SCAN, a main entry was typically 16% from the measured one and 0.6 to 1.3 times it, but three or four times off against films of AlN and GaN, and other entries were rougher."}, "notes": ["r is in Voigt's notation, with x along a, y along b and z normal to both. Symmetry gives the entries that aren't listed, and all change sign in the inverted crystal.", "Each largest value is over all polarisations of the light and directions of the field. The field's sense, which isn't given, is the one that makes r positive, and its parts' signs follow that.", "A field E changes the refractive index n by −n³rE/2.", "The electrons' and the ions' parts are given for the six largest entries only.", "The remaining notes are on the crystal's structure and ground state.", "The gap in r²SCAN+rVV10 is typically 20 to 30% too narrow, by our tests."], "values": {"largest_r_pm_per_V": 7.76, "largest_n3r_pm_per_V": 127, "largest_n3r_over_the_permittivity_along_the_field_pm_per_V": 12.2, "of_the_largest_r": {"light_polarised": "at θ = 1° from z and φ = 180° from x", "field": "at θ = 3° from z and φ = 180° from x", "electrons_part_pm_per_V": 5.34, "ions_part_pm_per_V": 2.43, "clamped_permittivity_along_the_field": 10.4, "vibrations_that_give_most": [{"frequency_cm-1": 60, "part_pm_per_V": 1.38, "kinetic_energy": "74% on Se and 21% on Ga"}, {"frequency_cm-1": 82, "part_pm_per_V": 1.23, "kinetic_energy": "72% on Se and 27% on Ga"}]}, "r_pm_per_V": {"r33": 7.75, "r11": -3.35, "r23": -2.8, "r21": 2.7, "r62": 2.66, "r42": -2.23, "r13": -1.58, "r51": -1.47, "r31": -0.48, "r53": -0.19}, "electrons_parts_pm_per_V": {"r33": 5.34, "r11": -3.21, "r23": -1.76, "r21": 2.42, "r62": 2.38, "r42": -1.66}, "ions_parts_pm_per_V": {"r33": 2.41, "r11": -0.14, "r23": -1.03, "r21": 0.28, "r62": 0.28, "r42": -0.57}, "refractive_indices_for_light_polarised": {"along b": 2.486, "at θ = 72° from z and φ = 0° from x": 2.491, "along c": 2.543}}, "structure": {"cell": {"a": 6.671, "b": 11.716, "c": 6.65, "beta": 108.49}, "sites": [["Ga", "4a", 0, 0.2474, 0], ["Al", "4a", 0.0306, 0.4149, 0.5039], ["Se", "4a", 0.3705, 0.0779, 0.6206], ["Se", "4a", 0.3886, 0.2572, 0.1124], ["Se", "4a", 0.3965, 0.4163, 0.6419]], "relaxed_in": "r²SCAN+rVV10", "starting_structure": "a calculated one, made by putting other elements into a structure from the Materials Project or the Crystallography Open Database and relaxing it with the learned potential PET-OMat"}, "ground_state": {"method": "r²SCAN+rVV10", "program": "dft", "energy_above_hull_meV_per_atom": 5, "magnetic_order": "none"}, "notes_on_the_results": {"notes": ["The electrons' response keeps r²SCAN's own gap, which is about 2.0 eV on its k-mesh, though a mesh can miss the band edges. The cell is clamped, as above its acoustic resonances, so the part that a piezoelectric strain adds is left out.", "The product n³r is largest for about the same light and field as r.", "The ratio of n³r to the clamped permittivity along the field is largest for about the same light and field as r."]}, "run_times": {"this_property": ["r²SCAN DFPT Raman tensors and χ⁽²⁾ with their ground state (10 atoms, 4×4×4 k-mesh, 6×6×6 k-mesh for the density and further k-points of its own for the field's response): 6.7 min on 16 vCPUs (AMD EPYC).", "r²SCAN+rVV10 finite-difference Γ-point phonons with their ground state (10 atoms, 4×4×4 k-mesh): 1.7 min on 16 vCPUs (AMD EPYC).", "r²SCAN DFPT permittivity and Born charges with their ground state (10 atoms, 4×4×4 k-mesh, further k-points of its own for the field's response): 48 s on 16 vCPUs (AMD EPYC).", "Together these used 2.4 vCPU-hours."]}}